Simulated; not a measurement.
{"material": "amorphous B₀.₆Sc₀.₄O₁.₅ on 4H-SiC", "family": "amorphous insulators on GaN and silicon carbide", "design": {"channel": "4H-SiC", "host": "B", "guest": "Sc", "share": 0.4, "nitrogen": 0}, "what": "one cell of amorphous B₀.₆Sc₀.₄O₁.₅", "formula": "Sc19B29O72", "method": "Quenched from the melt with the learned potential PET-MAD, which also gave the vibrations, and relaxed with its cell in r²SCAN (our DFT code). The gap with vibrations is from one snapshot, so its difference from the gap at rest is noisy. A gap is at Γ. It passes over one filled level for every 20 anions, and up to as many empty ones that are spread over fewer than ten atoms. The optical permittivity is from r²SCAN in VASP.", "check_against_measurements": {"summary": "Barriers for holes were compared with 18 photoemission values from three groups, mostly of simple oxides on GaN. A change of insulator within one group's values was 0.63 eV off, against 1.03 eV for predicting no change, but among the metal oxides alone it was hardly better than predicting no change. Barriers for electrons failed the same check (1.6 eV off, no better than no change), and oxynitrides, the interface's own dipole and the other properties are unchecked.", "properties": {"barrier for holes": {"bar": "missed, with an error in a change of 0.63 eV, where 0.5 was allowed and predicting no change gives 1.03", "least_change_taken_as_resolved": "0.65 eV"}}, "failed": {"barrier for electrons": "an error in a change of 1.63 eV, against a bar of 0.50 and 1.60 for predicting no change"}}, "known_limit": "Against 12 measured cases on GaN and SiC, ten of this method's conduction edges were within about 0.8 eV, as often high as low. MgO's was about 3 eV too low, and that of an oxide of Al and Ti 1.5 eV too high. So a change in the barrier for electrons between insulators was no better than predicting none.", "caveats": ["By our own rule, a cell is partly crystallised if its cations' strongest Bragg peak is over half a perfect crystal's. Glassy ones have 0.15 to 0.4 of it, and some lie between.", "The hybrid's gaps of these glasses can miss those of real films by about 2 eV either way. Silica's is 9.9 eV against a measured 8.9 (Afanas'ev and Stesmans, 2000), and MgO's barriers on GaN are 2.3 eV for holes and 0.1 for electrons, against a measured 1.2 and 2.8 (Supardan and colleagues, 2019)."], "quench_ps": 14.1, "partly_crystallised": false, "density_g_cm3": 2.525, "optical_permittivity_zz": 2.814, "gap_ev": {"r2scan": 4.8, "hse06": 6.124, "dielectric_dependent_pbe0": 8.018, "dielectric_dependent_pbe0_with_vibrations": 7.761}, "cations": {"B": {"anions_around": 3.0, "median_bond_angstrom": 1.375}, "Sc": {"anions_around": 6.316, "median_bond_angstrom": 2.139}}, "largest_force_left_ev_angstrom": 0.055, "structure_from_learned_potential": {"lattice_angstrom": [[11.563, 0.0, 0.0], [0.0, 11.563, 0.0], [0.0, 0.0, 11.563]], "sites_fractional": [["B", 0.4187, 0.5998, 0.0686], ["O", 0.4201, 0.9276, 0.0275], ["B", 0.8764, 0.7255, 0.4654], ["O", 0.5758, 0.5304, 0.4449], ["O", 0.8509, 0.0702, 0.4859], ["O", 0.0816, 0.786, 0.0431], ["O", 0.3241, 0.591, 0.2835], ["B", 0.48, 0.4199, 0.7081], ["O", 0.3092, 0.8674, 0.4305], ["B", 0.6019, 0.6955, 0.1458], ["O", 0.3377, 0.6825, 0.0994], ["Sc", 0.3819, 0.4713, 0.3937], ["O", 0.5918, 0.9553, 0.5719], ["O", 0.164, 0.1294, 0.9807], ["Sc", 0.3252, 0.2641, 0.7543], ["O", 0.902, 0.373, 0.1709], ["O", 0.5161, 0.2854, 0.118], ["O", 0.1734, 0.9324, 0.1352], ["O", 0.3741, 0.8446, 0.6283], ["O", 0.8106, 0.5508, 0.9922], ["O", 0.9339, 0.0104, 0.0611], ["O", 0.337, 0.0459, 0.1844], ["O", 0.2478, 0.9082, 0.9111], ["O", 0.5657, 0.4923, 0.672], ["O", 0.4139, 0.8251, 0.8488], ["B", 0.5368, 0.1844, 0.1619], ["Sc", 0.2618, 0.4967, 0.8778], ["O", 0.6156, 0.8096, 0.1158], ["B", 0.8393, 0.0939, 0.0447], ["B", 0.2368, 0.9927, 0.2166], ["Sc", 0.7324, 0.0747, 0.3582], ["Sc", 0.2109, 0.5719, 0.6246], ["Sc", 0.0983, 0.9767, 0.9571], ["O", 0.4659, 0.2215, 0.8736], ["O", 0.2162, 0.4246, 0.7183], ["O", 0.3832, 0.5023, 0.0149], ["B", 0.8311, 0.345, 0.7132], ["Sc", 0.5266, 0.9006, 0.7246], ["O", 0.4566, 0.3254, 0.6404], ["O", 0.6513, 0.2057, 0.4524], ["O", 0.7301, 0.3081, 0.6734], ["B", 0.4179, 0.0185, 0.1043], ["B", 0.9273, 0.0419, 0.5682], ["O", 0.8417, 0.2152, 0.2964], ["Sc", 0.5216, 0.6298, 0.5737], ["O", 0.1129, 0.5173, 0.4857], ["O", 0.0695, 0.8723, 0.7881], ["O", 0.5473, 0.0309, 0.8459], ["B", 0.0068, 0.9502, 0.733], ["O", 0.1909, 0.7437, 0.2215], ["B", 0.2021, 0.9119, 0.4073], ["O", 0.0222, 0.063, 0.7813], ["O", 0.9926, 0.5386, 0.1166], ["O", 0.5024, 0.329, 0.3864], ["B", 0.6453, 0.7264, 0.8074], ["B", 0.0855, 0.7791, 0.5233], ["B", 0.1314, 0.409, 0.4339], ["Sc", 0.9383, 0.6812, 0.0221], ["B", 0.0074, 0.59, 0.8092], ["B", 0.8735, 0.9331, 0.1344], ["O", 0.2444, 0.3127, 0.9181], ["O", 0.9386, 0.943, 0.6344], ["B", 0.5792, 0.8975, 0.474], ["B", 0.3602, 0.8862, 0.9312], ["B", 0.9342, 0.4895, 0.2066], ["O", 0.6477, 0.4393, 0.9428], ["O", 0.6698, 0.6576, 0.238], ["O", 0.1007, 0.8752, 0.4537], ["O", 0.6351, 0.9238, 0.3721], ["O", 0.8527, 0.2047, 0.0862], ["O", 0.8975, 0.5372, 0.3041], ["O", 0.1653, 0.746, 0.6004], ["O", 0.3823, 0.0939, 0.7423], ["O", 0.2383, 0.3767, 0.4048], ["O", 0.5202, 0.0776, 0.1016], ["O", 0.6581, 0.8348, 0.8554], ["O", 0.0157, 0.5517, 0.6953], ["O", 0.3633, 0.571, 0.5404], ["Sc", 0.9252, 0.4088, 0.9867], ["B", 0.708, 0.5382, 0.9318], ["O", 0.0434, 0.2896, 0.9365], ["Sc", 0.8881, 0.2645, 0.4709], ["Sc", 0.4998, 0.3678, 0.966], ["Sc", 0.9433, 0.5112, 0.5292], ["O", 0.1421, 0.2181, 0.7158], ["O", 0.8074, 0.634, 0.502], ["Sc", 0.2449, 0.808, 0.7549], ["Sc", 0.7306, 0.5472, 0.3693], ["O", 0.8067, 0.9835, 0.2199], ["O", 0.0053, 0.1323, 0.5901], ["O", 0.5813, 0.1651, 0.2727], ["O", 0.8634, 0.8176, 0.12], ["O", 0.9515, 0.6804, 0.8516], ["O", 0.5943, 0.7317, 0.6994], ["O", 0.8433, 0.8017, 0.3879], ["O", 0.9862, 0.7139, 0.5125], ["O", 0.8693, 0.3729, 0.8217], ["B", 0.4669, 0.1155, 0.8219], ["B", 0.1525, 0.2418, 0.9491], ["O", 0.0621, 0.5104, 0.888], ["O", 0.2524, 0.6436, 0.7868], ["Sc", 0.7345, 0.8226, 0.2605], ["O", 0.7466, 0.0532, 0.9931], ["B", 0.3871, 0.838, 0.5128], ["O", 0.4191, 0.4328, 0.8095], ["B", 0.2846, 0.6676, 0.2068], ["B", 0.1482, 0.812, 0.1337], ["Sc", 0.0542, 0.3726, 0.7635], ["B", 0.571, 0.2387, 0.3701], ["O", 0.4973, 0.8021, 0.47], ["O", 0.7844, 0.4073, 0.4632], ["O", 0.9264, 0.3533, 0.6315], ["O", 0.1974, 0.9987, 0.3263], ["O", 0.0277, 0.3484, 0.4248], ["B", 0.865, 0.2601, 0.1922], ["Sc", 0.6213, 0.3654, 0.5475], ["O", 0.6715, 0.6268, 0.8611], ["Sc", 0.617, 0.943, 0.9821], ["B", 0.0613, 0.14, 0.6968], ["O", 0.5334, 0.6156, 0.0922]]}, "structure_after_r2scan": {"lattice_angstrom": [[11.372, 0.176, 0.049], [0.176, 11.636, 0.042], [0.049, 0.042, 11.533]], "sites_fractional": [["B", 0.4219, 0.5986, 0.0675], ["O", 0.4223, 0.9277, 0.0271], ["B", 0.8685, 0.7218, 0.4677], ["O", 0.5735, 0.5289, 0.4432], ["O", 0.8555, 0.0704, 0.4875], ["O", 0.0889, 0.7806, 0.0398], ["O", 0.3283, 0.5925, 0.2848], ["B", 0.4805, 0.4231, 0.7062], ["O", 0.3001, 0.8654, 0.4323], ["B", 0.6044, 0.6949, 0.1428], ["O", 0.3374, 0.6809, 0.0988], ["Sc", 0.386, 0.4748, 0.397], ["O", 0.5883, 0.9555, 0.566], ["O", 0.1641, 0.1344, 0.9879], ["Sc", 0.3274, 0.2683, 0.7533], ["O", 0.897, 0.3717, 0.1728], ["O", 0.5172, 0.2808, 0.1148], ["O", 0.1709, 0.9306, 0.1335], ["O", 0.3709, 0.8469, 0.6291], ["O", 0.8087, 0.561, 0.9938], ["O", 0.9338, 0.0107, 0.0608], ["O", 0.3343, 0.0392, 0.1889], ["O", 0.2513, 0.9162, 0.9076], ["O", 0.5684, 0.492, 0.6701], ["O", 0.4185, 0.8224, 0.8497], ["B", 0.5374, 0.1804, 0.1615], ["Sc", 0.2603, 0.498, 0.8824], ["O", 0.617, 0.8079, 0.1121], ["B", 0.8361, 0.0954, 0.046], ["B", 0.2311, 0.9895, 0.2174], ["Sc", 0.7343, 0.0705, 0.3618], ["Sc", 0.2075, 0.5752, 0.6278], ["Sc", 0.1, 0.9845, 0.959], ["O", 0.4756, 0.2223, 0.8666], ["O", 0.2168, 0.4283, 0.722], ["O", 0.3879, 0.5013, 0.0159], ["B", 0.8313, 0.3443, 0.7119], ["Sc", 0.5277, 0.9005, 0.7209], ["O", 0.4543, 0.3326, 0.6362], ["O", 0.6505, 0.202, 0.4539], ["O", 0.7316, 0.3035, 0.6722], ["B", 0.4173, 0.0154, 0.1067], ["B", 0.9331, 0.0429, 0.57], ["O", 0.8454, 0.2116, 0.298], ["Sc", 0.5237, 0.6311, 0.5735], ["O", 0.116, 0.5137, 0.4887], ["O", 0.0649, 0.876, 0.8007], ["O", 0.5504, 0.0274, 0.8422], ["B", 0.0074, 0.9556, 0.7399], ["O", 0.1905, 0.7457, 0.2244], ["B", 0.1908, 0.91, 0.4078], ["O", 0.0301, 0.0684, 0.7814], ["O", 0.9925, 0.5327, 0.1167], ["O", 0.5054, 0.3311, 0.3819], ["B", 0.6469, 0.7237, 0.8054], ["B", 0.0757, 0.7803, 0.5276], ["B", 0.1377, 0.4071, 0.4347], ["Sc", 0.9453, 0.6796, 0.017], ["B", 0.0001, 0.5935, 0.8062], ["B", 0.8756, 0.9322, 0.1339], ["O", 0.2458, 0.3138, 0.9195], ["O", 0.9391, 0.9482, 0.6422], ["B", 0.5747, 0.8983, 0.4684], ["B", 0.364, 0.8876, 0.9302], ["B", 0.9362, 0.4852, 0.2085], ["O", 0.6575, 0.437, 0.9503], ["O", 0.6718, 0.6574, 0.2368], ["O", 0.0881, 0.8748, 0.4552], ["O", 0.6287, 0.9258, 0.3651], ["O", 0.8482, 0.2049, 0.0879], ["O", 0.9035, 0.5327, 0.3086], ["O", 0.1568, 0.7502, 0.6069], ["O", 0.3847, 0.0984, 0.7395], ["O", 0.2467, 0.3748, 0.4044], ["O", 0.519, 0.0745, 0.1042], ["O", 0.6647, 0.8285, 0.8555], ["O", 0.0106, 0.5509, 0.6944], ["O", 0.363, 0.5762, 0.5443], ["Sc", 0.9149, 0.41, 0.9881], ["B", 0.7069, 0.5405, 0.9333], ["O", 0.0415, 0.2949, 0.9376], ["Sc", 0.8957, 0.2614, 0.4689], ["Sc", 0.5067, 0.3649, 0.9635], ["Sc", 0.9427, 0.5071, 0.5252], ["O", 0.1446, 0.2231, 0.7134], ["O", 0.8014, 0.6285, 0.5], ["Sc", 0.2428, 0.8073, 0.7596], ["Sc", 0.7294, 0.5429, 0.3653], ["O", 0.8067, 0.9815, 0.2202], ["O", 0.0153, 0.1293, 0.5866], ["O", 0.5842, 0.1634, 0.2723], ["O", 0.8684, 0.8177, 0.1188], ["O", 0.9436, 0.6867, 0.8453], ["O", 0.5984, 0.734, 0.6956], ["O", 0.8328, 0.7998, 0.3918], ["O", 0.9796, 0.7116, 0.516], ["O", 0.8655, 0.3776, 0.8196], ["B", 0.4719, 0.1165, 0.8172], ["B", 0.153, 0.2456, 0.9527], ["O", 0.0548, 0.5167, 0.8899], ["O", 0.2498, 0.644, 0.7915], ["Sc", 0.7332, 0.8224, 0.2566], ["O", 0.7435, 0.056, 0.9939], ["B", 0.3821, 0.8387, 0.5129], ["O", 0.422, 0.4345, 0.8102], ["B", 0.2857, 0.6685, 0.2079], ["B", 0.1491, 0.811, 0.1325], ["Sc", 0.0529, 0.376, 0.7658], ["B", 0.5727, 0.2376, 0.3687], ["O", 0.4948, 0.8033, 0.4674], ["O", 0.7847, 0.4023, 0.46], ["O", 0.9288, 0.3516, 0.6307], ["O", 0.1847, 0.9958, 0.3254], ["O", 0.0334, 0.3483, 0.4242], ["B", 0.8638, 0.2587, 0.1935], ["Sc", 0.623, 0.3625, 0.5456], ["O", 0.6623, 0.6195, 0.8556], ["Sc", 0.6203, 0.9398, 0.9789], ["B", 0.0679, 0.1427, 0.6944], ["O", 0.5377, 0.6165, 0.0886]]}, "run_times": ["r²SCAN and HSE06 on the channel's crystal in our DFT code (8 atoms): 8 s on 16 vCPUs (Intel Xeon).", "melt, quench and vibrations of the glass with PET-MAD, 6 runs (120 atoms): 2,357 to 3,299 s each on 4 vCPUs (AMD EPYC).", "r²SCAN relaxation of the glass in our DFT code, 6 runs (120 atoms): 150 to 556 s each on 16 vCPUs (AMD EPYC).", "levels of the glass in our DFT code, once with HSE06 and twice with dielectric-dependent PBE0, 6 runs (120 atoms): 279 to 596 s each on 16 vCPUs (AMD EPYC, Intel Xeon).", "melt and quench of the insulator on the channel with PET-MAD, 10 runs (290 atoms): 1,171 to 2,320 s each on 16 vCPUs (AMD EPYC, Intel Xeon).", "r²SCAN relaxation of the stack in our DFT code, 10 runs (386 atoms): 237 to 563 s each on 16 vCPUs (AMD EPYC, Intel Xeon)."]}